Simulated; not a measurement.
{"formula": "VRhIr4", "space_group": "Cmmm", "property": "band gap", "method": {"name": "HSE06, without phonons or spin–orbit coupling", "program": "dft", "known_error": "In our tests HSE06 closed several narrow gaps, of up to 0.3 eV, and an optical one of 0.75 eV. A zero can also be false where the real crystal has a lower symmetry."}, "structure": {"cell": {"a": 3.811, "b": 11.393, "c": 3.834}, "sites": [["V", "2a", 0, 0, 0], ["Rh", "2c", 0.5, 0, 0.5], ["Ir", "4i", 0, 0.3396, 0], ["Ir", "4j", 0, 0.1662, 0.5]], "relaxed_in": "r²SCAN", "starting_structure": "a calculated one from the Alexandria database"}, "values": {"band_gap_eV": 0.0, "band_gap_with_spin_orbit_eV": null}, "ground_state": {"method": "r²SCAN", "program": "dft", "energy_above_hull_meV_per_atom": 48, "band_gap_eV": 0.0, "band_gap_with_spin_orbit_eV": 0.0, "magnetic_order": "none"}, "notes_on_the_results": {"notes": ["HSE06 with spin–orbit coupling wasn't run, since so plain a metal would have no gap with it either."]}, "run_times": {"this_property": ["HSE06 single point with band energies (6 atoms, 300 k-points, bands at 8 k-points): 23 s on 16 vCPUs (AMD EPYC)."]}}